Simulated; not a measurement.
{"formula": "AgBSe2", "space_group": "Pna2_1", "property": "band gap under pressure", "method": {"name": "r²SCAN, from cells of slightly less and more volume with the shape and atoms relaxed, at 0 K", "program": "dft", "known_error": "In our tests of r²SCAN on nine mostly stiff crystals without moments, the gap's dE/d ln V was on average 1.0 eV from the measured one and its dE/dP 7 meV per GPa, though a soft crystal's error per GPa can be many times that."}, "notes": ["The remaining notes are on the crystal's structure and ground state.", "r²SCAN puts Cu's and Ag's filled d levels too high, so such a compound's gap is typically 0.6 to 1.1 eV too narrow, and can close."], "caution": "The crystal's structure or ground state is in some doubt; see the notes after the results.", "values": {"gap_slope_with_pressure_meV_per_GPa": 68.1, "gap_slope_with_log_volume_eV": -5.36, "least_direct_gap_slope_with_log_volume_eV": -5.36, "hydrostatic_bulk_modulus_GPa": 78.7}, "structure": {"cell": {"a": 6.213, "b": 8.016, "c": 6.216}, "sites": [["Ag", "4a", 0.0788, 0.1184, 0], ["B", "4a", 0.0525, 0.6249, 0.006], ["Se", "4a", 0.0318, 0.5908, 0.6674], ["Se", "4a", 0.1209, 0.1633, 0.5877]], "relaxed_in": "r²SCAN", "starting_structure": "a calculated one from the Alexandria database"}, "ground_state": {"method": "r²SCAN", "program": "dft", "energy_above_hull_meV_per_atom": 71, "band_gap_eV": 2.14, "magnetic_order": "none"}, "notes_on_the_results": {"notes": ["With 2% less and more volume (steps of 0.02 in ln V), and the shape and atoms relaxed, the pressure changes by +1.65 and −1.50 GPa, which is a bulk modulus of 78.7 GPa. Each 1% of volume changes a by 0.40%, b by 0.27% and c by 0.33%.", "The r²SCAN gap changes by +108 meV when squeezed and by −106 meV when stretched, so dE/d ln V is −5.36 eV and dE/dP is 68.1 meV per GPa.", "The gap stays direct, so the least direct gap has nearly the same slope.", "The remaining notes are on the crystal's structure and ground state.", "Another structure of this formula, one built by analogy with a form of CuBSe₂, in space group I-42d, lies 17 meV per atom below the crystal."]}, "run_times": {"this_property": ["r²SCAN relaxation in a fixed cell, 8 runs (16 atoms, 120 k-points): from 13 s (4 steps) to 36 s (5 steps) on 16 vCPUs, summing to 3.0 min.", "r²SCAN single point with band energies, 3 runs (16 atoms, 36 k-points, bands at 47 k-points): 12 to 16 s each on 16 vCPUs (Intel Xeon), summing to 41 s.", "Together these used 59 vCPU-minutes."]}}